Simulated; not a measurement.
{"formula": "TiGeTe6", "space_group": "C2/m", "property": "dielectric response", "method": {"name": "r²SCAN perturbation theory for the field, and r²SCAN+rVV10 finite displacements for the vibrations, at 0 K", "program": "dft", "known_error": "In our tests against measurements, in r²SCAN, electronic permittivities over 5, in transition metals' compounds, were typically 16% too high (12 crystals), and static ones over 40 were from 6 to 130% too high, the largest worst (8, mostly measured at room temperature)."}, "notes": ["In our tests on crystals that have gaps under 1.5 eV and no Pb or Bi, the electronic permittivity was up to 40% off.", "The indices and the reflectance, at normal incidence, hold well below the gap and above the vibrations, and the polarisability is by Clausius and Mossotti's relation. A single permittivity is a mean over directions, and the single index and the reflectance follow from the mean electronic permittivity. The principal indices are listed lowest first, and the birefringence is their spread.", "Tensors have x along a and y in the plane of a and b, and a Born tensor is that of the atom at its site's listed position, with a row for each direction of the field. An element's sites are numbered in the structure's order.", "The listed frequencies are harmonic, at Γ and transverse, with each degenerate set given once. Stability away from Γ wasn't calculated.", "The values leave out spin–orbit coupling."], "caution": "Some of these results are doubtful; see the notes after them.", "structure": {"cell": {"a": 14.289, "b": 3.916, "c": 17.631, "beta": 104.96}, "sites": [["Ti", "4i", 0.2357, 0, 0.2598], ["Ge", "4i", 0.2203, 0, 0.4066], ["Te", "4i", 0.0893, 0, 0.1163], ["Te", "4i", 0.1281, 0, 0.6545], ["Te", "4i", 0.1831, 0, 0.8202], ["Te", "4i", 0.3456, 0, 0.9812], ["Te", "4i", 0.3746, 0, 0.5361], ["Te", "4i", 0.4149, 0, 0.7459]], "relaxed_in": "r²SCAN+rVV10", "starting_structure": "a calculated one from the Materials Project"}, "values": {"static_permittivity": 43.6, "electronic_permittivity": 22.7, "ionic_permittivity": 20.8, "refractive_index": 4.77, "principal_refractive_indices": [2.974, 5.398, 5.495], "birefringence": 2.522, "reflectance_below_the_gap": 0.427, "electronic_polarisability_Å3_per_formula_unit": 50.0, "static_permittivity_tensor": [[10.6, 0, -5.7], [0, 78.8, 0], [-5.7, 0, 41.3]], "electronic_permittivity_tensor": [[9.81, 0, -4.33], [0, 30.2, 0], [-4.33, 0, 28.2]], "born_charges_e": [{"site": "Ti", "mean": 1.01, "tensor": [[-0.37, 0, 0.05], [0, 2.8, 0], [1.36, 0, 0.59]]}, {"site": "Ge", "mean": 2.98, "tensor": [[0.98, 0, -0.84], [0, 4.18, 0], [-0.56, 0, 3.78]]}, {"site": "Te1", "mean": 4.26, "tensor": [[0.36, 0, -1.29], [0, 8.89, 0], [-0.3, 0, 3.54]]}, {"site": "Te2", "mean": -1.43, "tensor": [[-0.16, 0, -0.35], [0, -1.28, 0], [-0.25, 0, -2.85]]}, {"site": "Te3", "mean": 0.78, "tensor": [[-0.16, 0, 0.73], [0, -1.48, 0], [1.44, 0, 3.97]]}, {"site": "Te4", "mean": -2.65, "tensor": [[-0.01, 0, 0.28], [0, -4.04, 0], [-1.27, 0, -3.92]]}, {"site": "Te5", "mean": -1.67, "tensor": [[-0.27, 0, 0.48], [0, -2.85, 0], [0.09, 0, -1.9]]}, {"site": "Te6", "mean": -3.26, "tensor": [[-0.36, 0, 0.93], [0, -6.23, 0], [-0.5, 0, -3.2]]}], "infrared_active_frequencies_cm-1": [22, 38, 64, 64, 73, 78, 84, 85, 96, 102, 105, 109, 117, 149, 151, 167, 184, 205, 223, 266, 292], "permittivity_that_each_adds": [0.01, 1.71, 0.94, 7.51, 1.08, 4.98, 0.32, 0.18, 0.46, 0.59, 0.74, 0.07, 0.03, 0.05, 0.72, 0.99, 0.0, 0.03, 0.35, 0.04, 0.02], "other_optical_frequencies_cm-1": [29, 31, 43, 45, 56, 74, 75, 82, 87, 89, 98, 102, 108, 112, 116, 122, 151, 151, 161, 175, 205, 223, 270, 293], "highest_polar_longitudinal_frequency_cm-1": 292}, "ground_state": {"method": "r²SCAN+rVV10", "program": "dft", "energy_above_hull_meV_per_atom": 0, "magnetic_order": "none"}, "notes_on_the_results": {"notes": ["The least direct gap is only 0.51 eV in r²SCAN+rVV10, whose gaps are usually too narrow, so the electronic permittivity and the figures that grow with it may be too large. In our tests r²SCAN's ε∞ was 7% above measurement in GaAs, but 29% in Cu₂O, whose band edge has d states.", "Of the 20.8 that the ions add to the mean permittivity, 7.51 comes from the vibration at 64 cm⁻¹ (kinetic energy 87% Te), 4.98 from that at 78 cm⁻¹ (99% Te) and 1.71 from that at 38 cm⁻¹ (83% Te and 17% Ge). The polar vibrations' mean frequency, weighted by what each adds and taken over inverse squares, is 67 cm⁻¹.", "The lowest optical vibration's kinetic energy is 90% Te, and the highest one's 78% Ti and 17% Ge.", "The structure's symmetry forbids piezoelectricity.", "The remaining notes are on the crystal's structure and ground state.", "In r²SCAN+rVV10, a gap as narrow as this crystal's is often half the real one, or less."]}, "run_times": {"this_property": ["r²SCAN+rVV10 finite-difference Γ-point phonons with their ground state (16 atoms, 90 k-points): 7.1 min on 16 vCPUs (AMD EPYC).", "r²SCAN DFPT permittivity and Born charges with their ground state (16 atoms, 90 k-points, 240-point k-mesh for the density and further k-points of its own for the field's response): 4.0 min on 16 vCPUs (AMD EPYC).", "Together these used 3.0 vCPU-hours."]}}